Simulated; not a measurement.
{"step": "Hf(N(CH3)2)(NH2)* → Hf(N(CH3)2)* + NH2*", "face": "HfN(100)", "about": "Part of a network of reactions for the thermal atomic layer deposition of HfN on itself. The slab was cut from the crystal at rev-vdW-DF2's lattice (a = 4.529 Å), and is 6.9 Å thick, with its lowest 50% of atoms held and Hf and N outermost. In rev-vdW-DF2 it had the lowest surface energy of 6 endings with the film's own formula, of 6 low-index faces that aren't polar, each in its smallest cell. In rev-vdW-DF2's tests of this slab with Cl, CO and an adatom, a finer k-mesh than the energies' moved an energy of adsorption by up to 0.02 eV (1.1%), a wider cell (where the site was the same) by 0.01 eV (0.6%), and more held layers by 0.07 eV (3.0%), where the percentages are of those energies' mean size. Its low work function can bring the program's warning of density in the vacuum, but 7.5 Å more vacuum moved the energies of NH₃, NH₂ and Br by at most 0.001 eV (0.1% of their binding). Vibrations are taken on a rigid slab, so by the reduced mass the stretch of a bond to one of its N, other than H's, can be a quarter or more too low.", "method": "Plane-wave PAW DFT in our DFT code. rev-vdW-DF2 made the structures and vibrations, from starts that learned potentials proposed, and r²SCAN+rVV10, optB88-vdW and RPBE are single points on those structures. optB88-vdW is close kin to rev-vdW-DF2, so their agreement shows little, and RPBE has no dispersion, so it binds large fragments too weakly. A star marks what is adsorbed. Each fragment is alone in its cell on a clean face, where a film that grows is crowded and rough. Energies are electronic, with no zero-point energy unless they say so. The slab is Hf40N40, with its lowest 40 atoms held, in a cell of 1.03 nm² by 25 Å, with a dipole correction. Its k-mesh is 2×2 shifted for structures and 3×3 for energies, which are extrapolated from a Gaussian smearing of 0.2 eV. Each energy had a search for lower electronic states. rev-vdW-DF2's also tested for a magnet, and the other methods have spin only where it found one. Wavenumbers are with the slab held still, so by the reduced mass the stretch of a bond to one of its atoms is too low, by up to about half where that atom is much the lighter. Reactants and products are each at their lowest found, and apart, from runs that aren't among those timed here. Atoms count as bonded within 1.22 times the sum of their covalent radii plus 0.1 Å, and hollows of different stacking aren't told apart.", "search": "The learned potential PET-MAD began 18 scans and 40 guesses with the bonds half made, and refined the lowest, which it also tried at 24 other places. Another learned potential climbed from 32 copies of the lowest tops. DFT tried 1 of the lowest paths, and a lower one may exist. Moves between sites and conformers are taken to be faster than the step. One calculator jumped between all these structures, which is the likely cause of any warning on its trajectory's energy.", "known_errors": ["Against 15 barriers of small molecules on Ru, Rh, Ir and NiAl, derived from measurements (three are those of functionals that match molecular beams, one of them RPBE), the mean absolute error was 0.41 eV (46% of the mean size) in rev-vdW-DF2, 0.50 (55%) in r²SCAN+rVV10, 0.35 (39%) in optB88-vdW and 0.16 (18%) in RPBE. On average rev-vdW-DF2 put the 7 from the gas 0.56 eV (77%) too low, the 5 splittings on the surface 0.29 eV (31%) too low and the 3 recombinations 0.28 eV (22%) too high. In rev-vdW-DF2, 29 differences between them of over 0.2 eV (0.87 on average) were 58% off, and 86% had the right sign. So rev-vdW-DF2 missed our pass mark (0.2 eV and 25%, with differences under 50% off and 85% right in sign). RPBE met it. Trends between faces are barely tested. No measured case had a halogen, a precursor or a large ligand, or was on Mo or a silicide.", "In all 26 whole reactions that were checked against tabulated enthalpies (of metal halides, carbonyls and RuO₄), all four methods put the way from the gaseous precursor to the film too far uphill, by a mean 1.6 to 1.9 eV a molecule (47% to 57% of the mean size). Their spread doesn't show this error, and how it's shared among the steps is unknown.", "A random 162 steps were searched again on PET-MAD alone, about three times as hard and from another seed. In rev-vdW-DF2 its top was over 0.1 eV lower (about 14% of a typical barrier) in 24, and that much higher in 11. Only 10 of the lower ones were converged saddles that lead to the products, and those were at most 0.5 eV lower.", "As a test of the program alone, VASP made r²SCAN+rVV10 single points on the same structures for 1099 steps of smaller fragments without spin. Its barriers differed from our DFT code's by a mean 0.004 eV (0.6% of their mean size), and by at most 0.03."], "outcome": "The top is a saddle that was converged on DFT's forces, with a negative curvature along its mode. DFT relaxations from its two sides gave the structures before and after it. Those could stop at 0.05 eV/Å, so either may be a shelf and no true minimum.", "top_above_the_reactants_eV": {"rev-vdW-DF2": 1.38, "r²SCAN+rVV10": 1.47, "optB88-vdW": 1.35, "RPBE": 1.4, "range": "0.12 eV, 9% of their mean size (0.12 eV without RPBE)"}, "reaction_energy_eV": {"rev-vdW-DF2": 1.41, "r²SCAN+rVV10": 1.34, "optB88-vdW": 1.37, "RPBE": 1.39, "range": "0.07 eV, 5% of their mean size (0.07 eV without RPBE)", "signs": "agree"}, "rates": {"about": "By transition-state theory, at kT/h over the highest in free energy of the top and the two sides, with no tunnelling, diffusion or count of equivalent paths. Where two fragments meet, a constant is per site, and is to be multiplied by both coverages. The adsorbate's atoms vibrate harmonically on a rigid slab, with imaginary modes and those under 50 cm⁻¹ raised to that, which understates the entropy of what is loosely bound.", "°C": [200, 300, 400], "forward": {"rev-vdW-DF2_zero_point_change_to_the_top_eV": 0.0, "rev-vdW-DF2_prefactor_over_the_top_at_300_°C_per_s": "4.9e+12", "log10_rate_constant_per_s": {"rev-vdW-DF2": [-2.1, 0.6, 2.4], "r²SCAN+rVV10": [-2.9, -0.2, 1.8], "optB88-vdW": [-1.7, 0.8, 2.6], "RPBE": [-2.2, 0.4, 2.2], "range": [1.2, 1.0, 0.8], "range_without_RPBE": [1.2, 1.0, 0.8]}}, "backward": {"rev-vdW-DF2_zero_point_change_to_the_top_eV": -0.02, "rev-vdW-DF2_prefactor_over_the_top_at_300_°C_per_s": "4.0e+12", "log10_rate_constant_per_s": {"rev-vdW-DF2": [13.0, 13.0, 13.0], "r²SCAN+rVV10": [11.5, 11.7, 11.8], "optB88-vdW": [12.9, 12.9, 12.9], "RPBE": [12.6, 12.6, 12.7], "range": [1.5, 1.3, 1.2], "range_without_RPBE": [1.5, 1.3, 1.2]}}}, "in_rev-vdW-DF2": {"apart": {"Hf(N(CH3)2)(NH2)*": "Hf to 4 Hf and 1 N; N to 1 Hf (×2)", "Hf(N(CH3)2)*": "Hf to 4 Hf and 1 N; N to 1 Hf", "NH2*": "N to 2 Hf"}, "along_the_path": {"before": {"eV_against_the_top_on_the_structures_mesh": -1.36, "parting_Hf1–N11_Å": 2.17, "bonded": "Hf to 4 Hf and 1 N; N to 1 Hf (×2)"}, "top": {"eV_against_the_top_on_the_structures_mesh": 0.0, "parting_Hf1–N11_Å": 3.22, "bonded": "Hf to 4 Hf and 1 N; N to 1 Hf; N to 2 Hf"}, "after": {"eV_against_the_top_on_the_structures_mesh": -0.06, "parting_Hf1–N11_Å": 3.67, "bonded": "Hf to 4 Hf and 1 N; N to 1 Hf; N to 2 Hf"}}, "at_the_top": {"bonds_to_the_slab_Å": {"Hf1–N(s)": [2.09], "Hf1–Hf(s)": [3.06, 3.07, 3.09, 3.16], "N6–Hf(s)": [2.33], "N11–Hf(s)": [2.27, 2.67]}, "own_bonds_Å": {"Hf1–N6": 2.18, "C2–N6": 1.47, "N6–C7": 1.47}, "bader_charge_e": -0.61, "bader_charges_e": {"Hf1": 0.79, "C2": 0.29, "N6": -1.22, "C7": 0.29, "N11": -1.29}, "work_function_eV": {"clean": 2.87, "with_it": 2.67}, "d_band_centre_of_the_bonded_atoms_when_clean_eV": 1.44, "largest_move_of_a_slab_atom_Å": 0.2, "wavenumbers_cm-1": "148i 69 72 91 129 147 153 202 228 238 244 259 373 388 476 527 612 696 876 1019 1059 1096 1110 1196 1365 1389 1409 1423 1436 1448 1469 2821 2838 2887 2892 2985 2990 3298 3402", "structure_Å": "Hf1 0.00 0.00 2.05; C2 0.05 2.97 3.01; H3 -0.98 2.92 2.62; H4 0.44 3.99 2.84; H5 0.02 2.80 4.11; N6 0.89 1.97 2.34; C7 2.23 1.97 2.96; H8 2.84 1.16 2.56; H9 2.74 2.94 2.77; H10 2.16 1.86 4.06; N11 -0.62 -3.15 1.92; H12 0.25 -3.00 2.44; H13 -1.35 -3.43 2.59; Hf(s) 1.98 -0.99 -0.05; Hf(s) -1.12 -2.03 0.01; Hf(s) 0.91 2.11 0.01; Hf(s) -2.15 1.04 -0.02; N(s) -0.08 0.03 -0.04; Hf(s) -0.12 -4.92 -0.02"}}, "run_times": ["a search for a fragment's poses with the learned potential PET-MAD (93 atoms): 1,129 s on 16 vCPUs (Intel Xeon).", "a search for a step's saddles with the learned potential PET-MAD (93 atoms): 797 s on 16 vCPUs (Intel Xeon).", "rev-vdW-DF2 search for a saddle and its ends in our DFT code, with the learned potential PET-MAD choosing the steps (93 atoms): 980 s on 16 vCPUs (Intel Xeon).", "rev-vdW-DF2 relaxation of a slab in our DFT code (80 atoms): 41 s on 16 vCPUs (AMD EPYC).", "rev-vdW-DF2 single point on a slab in our DFT code, with a search for lower electronic states, 3 runs (80 to 93 atoms): 50 to 641 s each on 16 vCPUs (AMD EPYC, Intel Xeon).", "r²SCAN+rVV10 single point on a slab in our DFT code, with a search for lower electronic states, 2 runs (80 to 93 atoms): 185 to 448 s each on 16 vCPUs (AMD EPYC, Intel Xeon).", "optB88-vdW single point on a slab in our DFT code, with a search for lower electronic states, 2 runs (80 to 93 atoms): 68 to 118 s each on 16 vCPUs (AMD EPYC).", "RPBE single point on a slab in our DFT code, with a search for lower electronic states, 2 runs (80 to 93 atoms): 60 to 86 s each on 16 vCPUs (AMD EPYC).", "searches for saddles and their ends with a learned potential, and not DFT (93 atoms): 13 s on one shared H100.", "rev-vdW-DF2 force constants of an adsorbate by finite differences in our DFT code, 3 runs (93 atoms): 563 to 1,720 s each on 16 vCPUs (AMD EPYC, Intel Xeon)."]}